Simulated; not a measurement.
{"defect": "interstitial K", "place": "2.0 Å into the amorphous SiO₂ from interface 2, strained Si₀.₇₅Ge₀.₂₅(001) under SiO₂", "stack": "SiO₂ on strained Si₀.₇₅Ge₀.₂₅(001)", "series": ["an interstitial at one place by the interface (at atom O205) in a stack of SiO₂ on strained Si₀.₇₅Ge₀.₂₅(001), by its element"], "model": "The clean cell has 208 atoms and is 10.9 × 10.9 Å in the plane. It repeats 18 Å of Si₀.₇₅Ge₀.₂₅ and 12 Å of amorphous SiO₂, with no vacuum. In the plane the Si₀.₇₅Ge₀.₂₅ has r²SCAN's lattice constant of Si (a = 5.444 Å). The alloy is ordered, but its atoms that bond to the film's anions are all Si, and so are those that bear H. Its band edges are those of a 16-atom cell of another order, which in r²SCAN lay within 0.06 eV (about 10% of the gap) of the mean of six random 64-atom ones. The film is one small, fully bonded network of about 2.2 g/cm³, which stands in for the glass. The channel's atoms with one, two and three bonds to O number 2, 5 and 2 at interface 1, and 2, 5 and 0 at interface 2. The cell has the bonds of a model of SiO₂ on Si(001). That is one of 48 networks that were annealed by switching bonds under a model of springs, with six H atoms on chosen sorts of site. The learned potential PET-MAD relaxed the lowest, and r²SCAN chose among eight for a low energy, a clean gap, a small field in the channel and a usual density. The cell was aged until 47 anneals and pushes with PET-MAD proposed nothing that r²SCAN put 0.01 eV lower. r²SCAN then relaxed its atoms and its period. A real interface has many local structures, and this is only one. The disorder of so small a cell leaves a built-in field of about 0.5 V/nm in the film, in HSE06, which shifts its levels with depth. The alloy's order has two planes of pure Si and two of half Ge in turn, which a trend with depth will follow. The three planes beside interface 2 have no Ge.", "method": "Plane-wave PAW DFT in our DFT code, with waves that fade out about a cutoff of 510 eV and end at 561, the one k-point (¼, ¼, ¼) and 0.01 eV of Gaussian smearing. The meta-GGA r²SCAN and the screened hybrid HSE06 each relaxed all the atoms, at a fixed lattice. The learned potential PET-MAD, which knows no charge, relaxed 78 starts near this site and proposed 20 forms. Rough neutral single points, and then the relaxed states' orbitals, suggested which charges could be stable with the Fermi level between about -1.6 and 2.5 eV on HSE06's scale below. No charge past ±4 was tried, nor past ±2 in a cell that differs from the clean one only by an O atom or an added H. r²SCAN relaxed the likeliest forms, and some that were built by rule, with the charge +3, +2, +1 or 0. In each charge that it held, it also relaxed any new form among the lowest two that another learned potential found from those forms and 32 or more distortions. That search had two rounds, whose starts and forms are counted together, repeats included. The second had more and other distortions, and handed up to twice as many forms to r²SCAN. HSE06 relaxed the lowest of them and further starts, with the charge +1 or 0. Each charge's lowest state was then solved again, in every functional, with a free spin and a search for lower electronic states. A charge counts only if it stays at the defect. Its periodic images are removed by this study's own solution of Komsa and Pasquarello's model, with a Gaussian charge and a fitted dipole between layers of calculated permittivity, lined up at the far atoms. As a check, HSE06 relaxed each state again in a cell of twice the area, without that search. A layer's band edges are calculated apart, in the same functional on a k-mesh, and lined up by the potential at its inner atoms. They are the bulk material's, and lack a thin layer's confinement, though a monolayer's are those of the lone sheet. A crystal's have r²SCAN's shift from spin–orbit coupling, which nothing else has, and a glass's lie in the tails of its bands. No energy has vibrations or temperature.", "known_errors": "Against 10 measured levels of dangling bonds at Si and SiC under SiO₂, HSE06 was 0.58 eV off on average (28% of the gap). That failed our check, as it did no better between like cases than predicting no change. On Si its +1/0 levels were on average 0.31 eV too low (28%), and its 0/−1 levels 0.13 eV too high (12%). On SiC those of a C adatom over a second-layer C, which may not be the measured centre, were 2.01 eV too high (62%). Against 46 measured levels of main-group defects in bulk crystals, placed in the middle of such stacks' channels, HSE06 gave a value for 43, and was 0.13 eV off on average (7% of the gap). That missed our marks, but beat predicting no change between like cases. Against 24 measured levels of transition metals placed likewise, HSE06 was 0.18 eV off on average (13% of the gap). That passed our check. Against 9 measured levels in insulators, which are less surely assigned, HSE06 gave a value for 7, and was 0.54 eV off on average (8% of the insulator's calculated gap), mostly too low. That missed our marks, but beat predicting no change between like cases. Against 36 measured valence offsets at insulators, HSE06 was 0.73 eV off on average (36% of their size), mostly too low. That missed our marks, but beat predicting no change between like cases. HSE06's isotropic hyperfine couplings were a median of 22% from 9 measured ones. That missed our marks, but beat predicting no change between like cases. A 4×4 k-mesh moved r²SCAN's formation energies of seven defects by up to 0.03 eV (about 1%) in a stack on Si that is 12 Å wide, and a Si vacancy's by 0.18 eV (about 5%) in one of 11 Å. The search for forms had one round unless the method says two, and it can miss a lower one, above all in a glass. After one round, a harder search put some charge over 0.1 eV lower in r²SCAN in 18 of 70 random defects, by 0.55 eV on average (19% of those formation energies) and up to 1.3. After two, a third round did so in 8 of 50 others, by 0.47 eV on average (23% of those formation energies) and up to 1.0. A state with fewer than two unpaired electrons had our DFT code's light search for lower electronic states, and its standard one lowered none of 180 such states. In 139 defects, VASP's r²SCAN levels on the same structures differed by 0.02 eV on average (0.8% of the first layer's HSE06 gap).", "notes": ["None of the other charges that were tried gave HSE06 a deep level in that range. This cell can't show a shallow level.", "The defect may have further levels in its own layer's wider gap, since a charge whose orbital lies in the bands of Si₀.₇₅Ge₀.₂₅ can't be kept on it here."], "conventions": "Edges, levels and orbitals count from each functional's own valence edge of Si₀.₇₅Ge₀.₂₅, where that layer comes nearest to the defect. A formation energy has the Fermi level there, and exchanges atoms with bcc K. A solid element has its r²SCAN structure, a dense k-mesh, and no spin unless it's Cr, Mn, Fe, Co or Ni. A hybrid's energy for a metal is a doubtful zero, as the program often warned there of an unstable state, and its search lowered Co and Ni by 0.1 to 0.3 eV an atom. Atoms keep their numbers in the clean stack. The near atoms' places count from the defect's centre, with z across the layers. Each is at its periodic image nearest that, so a bond may cross the cell's edge. An IAO charge is an atom's charge in our DFT code's intrinsic atomic orbitals.", "band_edges_eV": {"HSE06": {"Si₀.₇₅Ge₀.₂₅": {"valence": 0.0, "conduction": 0.91}, "amorphous SiO₂": {"valence": -4.27, "conduction": 3.2}}, "HISS": {"Si₀.₇₅Ge₀.₂₅": {"valence": 0.0, "conduction": 1.17}, "amorphous SiO₂": {"valence": -4.79, "conduction": 3.75}}, "TASK": {"Si₀.₇₅Ge₀.₂₅": {"valence": 0.0, "conduction": 0.84}, "amorphous SiO₂": {"valence": -4.02, "conduction": 4.48}}, "r²SCAN": {"Si₀.₇₅Ge₀.₂₅": {"valence": 0.0, "conduction": 0.57}, "amorphous SiO₂": {"valence": -3.65, "conduction": 2.71}}, "G₀W₀ from HSE06, in the bulk crystal, on HSE06's scale, with no like correction to the defect's levels": {"known_error": "G₀W₀'s edges aren't shown to be better than the hybrids'. It has no vertex terms or vibrations, its gap of Si is 1.41 eV, or 26% over the 1.12 measured at room temperature, and a start from r²SCAN made seven crystals' gaps 6 to 15% narrower.", "Si₀.₇₅Ge₀.₂₅": {"valence": -0.55, "conduction": 0.63}}}, "lowest held charges as the Fermi level rises through the gap of Si₀.₇₅Ge₀.₂₅": {"HSE06": ["+1"], "HISS": ["+1"], "TASK": ["+1"], "r²SCAN": ["+1"]}, "charge_states": [{"charge": "+1", "formation_energy_eV": {"HSE06": -0.95, "HISS": -1.19, "r²SCAN": -1.03}, "in_HSE06": {"net_spin_moment_mu_B": 0, "atoms": [{"atom": "K209", "bonds_angstrom": {"O161": 2.586, "O202": 2.621, "O178": 2.636, "O199": 2.637, "O154": 2.685, "H113": 2.73, "O151": 2.866}, "iao_charge": 0.9}], "new_bonds_angstrom": {"H113–K209": 2.73, "O151–K209": 2.87, "O154–K209": 2.68, "O161–K209": 2.59, "O178–K209": 2.64, "O199–K209": 2.64, "O202–K209": 2.62}, "largest_move_of_a_host_atom_angstrom": {"within 5 Å": 0.66, "beyond": 0.4}, "included_correction_for_periodic_images_eV": 0.14, "near_atoms_angstrom": {"K209": [0.0, 0.0, 0.0], "O161": [2.05, -0.8, 1.36], "O202": [2.25, 1.33, -0.2], "O178": [0.07, 2.52, -0.76], "O199": [-2.27, -1.19, -0.6], "O154": [-2.12, 0.19, 1.64], "H113": [-0.8, -0.7, -2.52], "O151": [-0.06, -2.64, -1.11], "Si112": [-1.35, -1.85, -1.77], "H111": [-0.73, 2.19, 1.75], "Si133": [1.5, 2.77, -0.03], "Si120": [3.11, 0.12, 0.51], "Si129": [-3.15, -0.31, 0.48], "Si1": [-1.38, 1.25, 2.69], "O205": [0.22, -2.61, 2.12], "Si4": [1.37, -1.55, 2.69], "O187": [1.25, 3.09, 1.53]}}, "change of HSE06's formation energy in a cell of twice the area, eV": -0.02, "higher_forms_without_the_electronic_search": {"r²SCAN": [{"eV_higher": 3.47, "net_spin_moment_mu_B": 0, "new_bonds_angstrom": {"Si1–O187": 1.87, "Si10–O154": 1.68, "H111–K209": 2.75, "O151–K209": 2.79, "O154–K209": 2.58, "O161–K209": 2.85, "O185–K209": 2.87, "O199–K209": 2.48, "O205–K209": 2.77}, "broken_bonds_angstrom": {"Si1–Si10": 3.14, "Si129–O154": 5.1}}]}}], "charges_tried_and_not_held": {"HSE06": {"0": "an electron lay in the stack's own empty states, wholly or in part"}, "r²SCAN": {"+3": "a hole lay in the stack's own filled states, wholly or in part", "0": "an electron lay in the stack's own empty states, wholly or in part"}}, "agreement_of_the_functionals": {"formation_energies_of_one_sign": "1 of 1"}, "run_times": ["r²SCAN relaxation in our DFT code (208 atoms): 37 s on 16 vCPUs (AMD EPYC).", "search of the defect's forms with the learned potential PET-MAD, 2 runs (209 atoms): 442 to 451 s each on 16 vCPUs (AMD EPYC).", "r²SCAN single point with a search for lower states in our DFT code (208 atoms): 97 s on 16 vCPUs (AMD EPYC).", "r²SCAN rough single points on the proposed forms in our DFT code, 3 runs (209 atoms): 54 to 96 s each on 16 vCPUs (AMD EPYC 9755, Intel Xeon 6975P-C).", "r²SCAN relaxation in our DFT code, 10 runs (208 to 209 atoms): 11 to 28 s each on one H100.", "relaxations with a learned potential, and not DFT, 2 runs (209 atoms): 7 to 14 s each on one shared H100.", "r²SCAN single point with a search for lower states in our DFT code (209 atoms): 17 s on one H100.", "HSE06 relaxation in our DFT code (208 atoms): 221 s on 16 vCPUs (AMD EPYC).", "HSE06 single point with a search for lower states in our DFT code, 2 runs (208 to 209 atoms): 30 to 34 s each on one H100.", "HSE06 relaxation in our DFT code, 3 runs (209 to 417 atoms): 14 to 34 s each on one H100.", "HISS single point with a search for lower states in our DFT code (209 atoms): 46 s on one H100.", "HISS single point with a search for lower states in our DFT code (208 atoms): 58 s on one H200.", "TASK single point with a search for lower states in our DFT code (209 atoms): 12 s on one H100.", "TASK single point with a search for lower states in our DFT code (208 atoms): 91 s on 16 vCPUs (AMD EPYC).", "HSE06 relaxation in our DFT code (416 atoms): 40 s on one H200."]}